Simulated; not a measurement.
{"formula": "Nb6FeNi", "space_group": "Pm-3", "property": "relaxed structure and formation energy", "method": {"name": "r²SCAN", "program": "dft", "known_error": "On magnetic metals in our tests, it missed measured formation enthalpies by 0.08 eV per atom and volumes by 2% on average. Its competing phases and elements may have used any of our builds. Put on one zero, their energies agreed within 0.13 meV per atom in nine of ten, but about one magnetic run in fifty ended in another state."}, "notes": ["A learned potential took the relaxation's first steps, and DFT finished it. No distortion of lower symmetry was looked for, except any that an order of spins or orbitals brings, so the crystal may be unstable against one.", "The hull is built from a list of measured and predicted phases of these elements, in the same method. Most of those were relaxed by a learned potential and then loosely by DFT, which in a few left the potential's cell as it was.", "In our tests the cohesive energies of 22 transition metals missed by 0.4 eV per atom on average, and a compound carries its elements' errors in proportion.", "The states at the Fermi level are averaged over about 0.1 eV.", "The formation energy is relative to bcc Nb, ferromagnetic bcc Fe and ferromagnetic fcc Ni.", "Our list of phases has no other structure of this formula, so none was compared.", "r²SCAN puts the magnetic metals Cr, Fe and Co too low in energy beside many of their compounds, so one that has been made can seem unstable, most of all where that element is among its competing phases. In our tests, the formation energies of CoSb, Co₂P, Zr₂Co, HfCo₂, FeGe, FeSi and Cr₃Si lay about 0.1 to 0.2 eV per atom above measured ones, but those of Pt's alloys with Cr or Fe (CrPt₃, FePt, FePt₃ and Fe₃Pt) lay about as far below.", "r²SCAN can give a metal moments that are too large, or that the real one lacks, and can choose the wrong order."], "values": {"formation_energy_eV_per_atom": -0.015, "energy_above_hull_meV_per_atom": 56, "cohesive_energy_eV_per_atom": 6.0, "band_gap_eV": 0.0, "states_at_fermi_level_per_eV_per_atom": 0.97, "unenhanced_sommerfeld_coefficient_mJ_per_K2_per_mol_of_atoms": 2.29, "density_g_per_cm3": 8.47, "volume_Å3_per_atom": 16.46, "magnetic_order": "antiferromagnetic", "kind_of_order_is_decided_in_this_method": true, "net_moment_μB_per_formula_unit": 0.0, "dimensions_of_bonding": 3, "is_polar": false, "nearest_neighbours_Å": {"Nb–Nb": 2.53, "Nb–Fe": 2.84, "Nb–Ni": 2.85}, "neighbours": {"Nb": "10 Nb (1 at 2.53, 1 at 2.55 and 8 at 3.12 Å), 2 Fe at 2.84 Å and 2 Ni at 2.85 Å", "Fe": "12 Nb at 2.84 Å [icosahedron]", "Ni": "12 Nb at 2.85 Å [icosahedron]"}, "lowest_mixture_of_other_formulas": [{"formula": "Nb", "share_of_atoms": 0.393}, {"formula": "Nb2Ni", "space_group": "I4/mcm", "share_of_atoms": 0.375, "formation_energy_eV_per_atom": -0.169, "structure_is_by_analogy": true}, {"formula": "Nb6Fe7", "space_group": "R-3m", "share_of_atoms": 0.232, "formation_energy_eV_per_atom": -0.033, "structure_is_from": "the Materials Project"}], "energy_above_that_mixture_meV_per_atom": 56}, "structure": {"cell": {"a": 5.088}, "sites": [["Nb", "6f", 0.2491, 0, 0.5], ["Fe", "1a", 0, 0, 0], ["Ni", "1b", 0.5, 0.5, 0.5]], "relaxed_in": "r²SCAN", "before_relaxation": {"source": "a guess, made by putting other elements into another crystal's structure, and relaxing or resizing it with learned potentials", "space_group": "Pm-3", "cell": {"a": 5.104}, "sites": [["Nb", "6f", 0.2495, 0, 0.5], ["Fe", "1a", 0, 0, 0], ["Ni", "1b", 0.5, 0.5, 0.5]]}}, "notes_on_the_results": {"notes": ["The relaxed crystal is itself among the listed phases, one built by analogy with a form of V₆FeNi."]}, "run_times": {"relaxation_and_ground_state": ["The learned potential PET-OMat, first guess at the structure, which DFT may not use (8 atoms): 8 s on 4 vCPUs (AMD EPYC).", "r²SCAN single point, 5 runs: from 7 s (8 atoms, 432 k-points, light settings) to 23 s (16 atoms, 6×6×6 k-mesh, spin-polarised, light settings) on 4 vCPUs (AMD EPYC), summing to 73 s.", "r²SCAN single point, 3 runs (16 atoms, spin-polarised): from 12 s (7×7×7 k-mesh) to 17 s (216 k-points, light settings) on 16 vCPUs (AMD EPYC), summing to 43 s.", "r²SCAN relaxation (8 atoms, 432 k-points, spin-polarised, 4 steps): 10 s on 16 vCPUs (AMD EPYC).", "r²SCAN single point with band energies (16 atoms, 7×7×7 k-mesh, bands at 54 k-points, spin-polarised): 21 s on 16 vCPUs (AMD EPYC).", "Together these used 25 vCPU-minutes."]}}